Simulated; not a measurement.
{"formula": "Co2VAl", "space_group": "Fm-3m", "property": "magnetic ground state among collinear orders", "method": {"name": "r²SCAN", "program": "dft", "known_error": "On metals of V to Ni other than oxides and halides in our tests, it told rightly whether a magnet has a net moment or is an antiferromagnet in 82 of 96, made strong magnets' net moments 14% too large on average, and gave moments to 13 of 22 that have no magnetic order."}, "notes": ["The moments are spins alone, and a site's is that within a sphere whose radius is about 0.4 of its atom's shortest bond.", "The polarisation is averaged over about 0.1 eV.", "r²SCAN can give a metal moments that are too large, or that the real one lacks, and can choose the wrong order."], "caution": "Some of these results are doubtful; see the notes after them.", "structure": {"cell": {"a": 5.72}, "sites": [["Co", "8c", 0.25, 0.25, 0.25], ["V", "4a", 0, 0, 0], ["Al", "4b", 0.5, 0.5, 0.5]], "relaxed_in": "r²SCAN", "starting_structure": "a calculated one from the Materials Project"}, "values": {"magnetic_order": "ferromagnetic", "kind_of_order_is_decided_in_this_method": true, "net_moment_μB_per_formula_unit": 2.0, "magnetisation_T": 0.5, "site_moments_μB": {"Co": 1.12, "V": 0.03, "Al": -0.03}, "spin_polarisation_at_fermi_level_percent": 100, "whole_band_gap_of_the_insulating_spin_eV": 0.52, "list_of_orders": [{"order": "parallel spins", "energy_meV_per_magnetic_atom": 0}, {"order": "spins opposed in 1/6 of the Co–Co pairs at 2.86 Å", "energy_meV_per_magnetic_atom": 49}, {"order": "spins opposed in 1/3 of the Co–Co pairs at 2.86 Å", "energy_meV_per_magnetic_atom": 110}, {"order": "spins opposed in half of the Co–Co pairs at 2.86 Å", "energy_meV_per_magnetic_atom": 116}, {"order": "spins opposed in all of the Co–Co pairs at 2.86 Å", "energy_meV_per_magnetic_atom": 280}]}, "measured": ["The measured magnetic order is ferromagnetic, at 80 K, from magnetisation curves, on an annealed ingot (Gui et al., Advanced Science, 2023).", "The measured net moment is 1.95 μB per formula unit (quoted by Kandpal et al., arXiv:cond-mat/0611179, 2006).", "A real order can be non-collinear, or repeat over a longer distance than any of the few arrangements that are calculated.", "A measured moment includes the orbital part, which a calculation without spin–orbit coupling leaves out.", "Measured: ordered moment 0.92 μB (for Co).", "Measured: saturation moment per atom 0.412 μB (L2_1/B2, partial B2 disorder).", "Measured: saturation moment per atom 0.46 μB (L2_1).", "Measured: saturation moment per atom 0.4875 μB."], "ground_state": {"method": "r²SCAN", "program": "dft", "energy_above_hull_meV_per_atom": 0}, "notes_on_the_results": {"notes": ["By their coarse meshes of k-points, the list's energies can be several meV off.", "This is the lowest state found from eight collinear starts. The list's distances and energies, per Co, are from rougher runs with fewer k-points, on the structure relaxed from parallel spins. With the two compared states relaxed and with the full k-points, the best other state of short period lies 106 meV per Co higher. An order that turns over less often, as with two layers up and two down, lies closer to parallel spins, at +44 meV per Co with the full k-points, but isn't counted as the best other state. The list leaves out further states, from +128 up.", "It is a half-metal, with its gap in the minority spin."]}}